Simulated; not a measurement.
{"formula": "Li2Sr2AsP", "space_group": "P-6m2", "property": "band gap", "method": {"name": "HSE06, without phonons or spin–orbit coupling, but for the values that name the coupling", "program": "dft", "known_error": "In our tests on 150 semiconductors to which it gave 1 to 4 eV, HSE06 missed the measured gap by 0.3 eV on average, and was up to about 1 eV too narrow in ionic ones."}, "notes": ["In our tests on 16 gaps under 4 eV, HSE06 with the coupling was 0.2 eV narrower than measured on average, and it can be 1 eV narrower in an ionic crystal."], "structure": {"cell": {"a": 4.43, "c": 8.113}, "sites": [["Li", "1a", 0, 0, 0], ["Li", "1d", "1/3", "2/3", 0.5], ["Sr", "2i", "2/3", "1/3", 0.2465], ["As", "1b", 0, 0, 0.5], ["P", "1c", "1/3", "2/3", 0]], "relaxed_in": "r²SCAN", "starting_structure": "a calculated one from the Open Quantum Materials Database"}, "values": {"band_gap_eV": 1.97, "gap_type": "indirect", "valence_top_at": "Γ", "conduction_bottom_at": "M", "least_direct_gap_eV": 2.04, "least_direct_gap_at": "Γ", "band_gap_with_spin_orbit_eV": 1.91}, "ground_state": {"method": "r²SCAN", "program": "dft", "energy_above_hull_meV_per_atom": 3, "band_gap_eV": 1.68, "magnetic_order": "none"}, "notes_on_the_results": {"notes": ["The gap with spin–orbit coupling is HSE06's, less the 0.06 eV that the coupling takes from the gap in r²SCAN on this structure."]}, "run_times": {"this_property": ["HSE06 single point with band energies (6 atoms, 75 k-points, bands at 3 k-points): 11 s on 16 vCPUs (AMD EPYC).", "r²SCAN+SOC single point with band energies (6 atoms, 75 k-points, with a search for the band edges over many further k-points): 8 s on 16 vCPUs (AMD EPYC).", "Together these used 5.1 vCPU-minutes.", "Of these, the runs added for a study of the band edges with spin–orbit coupling (methods run: r²SCAN+SOC) used 2.1 vCPU-minutes.", "A calculation may also rest on runs that weren't added for it."]}}